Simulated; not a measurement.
{"formula": "KAuI2", "space_group": "R-3m", "property": "effective masses", "method": {"name": "r²SCAN+rVV10 without spin–orbit coupling or phonons, as the bare bands' conductivity masses, averaged over each edge's carriers at 300 K", "program": "The DFT code and BoltzTraP2 26.3.1", "known_error": "In our tests against HSE06 with spin–orbit coupling, r²SCAN's mean masses were 8% off for the electrons of 12 semiconductors and 13% off for the holes of nine, which were mostly too light."}, "notes": ["A carrier's mass is the harmonic mean over directions.", "The distance to the next band is the least at one k-point, among the states within 0.1 eV of the edge.", "Spin–orbit coupling on its heavy atoms can change the masses markedly.", "Spin–orbit coupling splits a degenerate valence top, and can make the holes' density-of-states mass lighter.", "Coordinates of k are in the reciprocal axes of the conventional cell.", "The remaining notes are on the crystal's structure and ground state.", "In our tests on compounds of Rh, Ir, Pd, Pt or Au with oxygen or a halogen, the gap in r²SCAN+rVV10 was typically 30 to 50% narrower than HSE06's, which may itself be too wide.", "With spin–orbit coupling a gap in r²SCAN+rVV10 is usually too narrow, so it needn't be nearer the real one than the gap without."], "values": {"electron_mass_mₑ": 0.49, "electron_masses_by_direction_mₑ": {"in the ab plane": 0.86, "along c": 0.26}, "electron_density_of_states_mass_mₑ": 0.56, "effective_density_of_conduction_states_at_300_K_per_cm3": 1.1e+19, "conduction_bottom_at": "Γ", "distance_to_the_next_conduction_band_eV": 2.23, "hole_mass_mₑ": 1.8, "hole_masses_by_direction_mₑ": {"in the ab plane": 3.4, "along c": 0.9}, "hole_density_of_states_mass_mₑ": 3.5, "effective_density_of_valence_states_at_300_K_per_cm3": 1.6e+20, "valence_top_at": "zone-boundary point k = (0, 0, 1.5)", "distance_to_the_next_valence_band_eV": 0.0}, "structure": {"cell": {"a": 5.335, "c": 25.043}, "sites": [["K", "3a", 0, 0, 0], ["Au", "3b", 0, 0, 0.5], ["I", "6c", 0, 0, 0.3982]], "relaxed_in": "r²SCAN+rVV10", "starting_structure": "a calculated one from the Alexandria database"}, "ground_state": {"method": "r²SCAN+rVV10", "program": "dft", "energy_above_hull_meV_per_atom": 158, "magnetic_order": "none"}, "notes_on_the_results": {"notes": ["Two bands meet at the valence top, to within 5 meV."]}, "run_times": {"this_property": ["r²SCAN+rVV10 single point with band energies, 2 runs (4 atoms, 49 k-points): 7 s (bands at 35 k-points) and 8 s (bands at 113 k-points) on 4 vCPUs (Intel Xeon).", "r²SCAN+rVV10 single point with band energies, 4 runs (4 atoms, 49 k-points): from 5 s (bands at 256 k-points) to 11 s (bands at 320 k-points) on 16 vCPUs (Intel Xeon), summing to 31 s.", "BoltzTraP2, band interpolation and Boltzmann transport (4 atoms, 3 bands, 562 irreducible k-points): 16 s on 4 vCPUs (Intel Xeon).", "Together these used 10 vCPU-minutes."]}}